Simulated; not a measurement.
{"material": "amorphous Si₆₅La₃₅ oxynitride with 43% N", "nominal_atomic_percent": {"La": 13.99, "N": 25.81, "O": 34.22, "Si": 25.98}, "how_its_cells_were_made": "The learned potential PET-MAD-S 1.6 cooled 6 melts of about 100 atoms (starting temperature 3800 to 4400 K) at 84 to 96 K/ps, with its pressure corrected to DFT's, to 45% of their starting temperature, and then to 300 K in a few ps. VASP, in r²SCAN+rVV10 without spin, then relaxed each glass's atoms and volume at 0 K. Springs kept the hot anions from pairing. So fast a quench leaves more disorder than a real glass has, and the composition may really crystallise or unmix.", "cell": "Number 2 of 6. One cell's values scatter about the glass's.", "atoms_in_the_cell": {"La": 14, "N": 26, "O": 34, "Si": 26}, "structure": {"method": "A learned potential's quench, last relaxed in r²SCAN+rVV10 by our DFT code.", "cubic_cell_side_angstrom": 11.062, "positions_angstrom": {"La": [[3.85, 7.58, 9.83], [9.42, 8.1, 7.16], [5.43, 0.64, 0.53], [0.93, 10.37, 10.44], [2.32, 0.76, 2.7], [5.29, 4.35, 1.82], [4.49, 4.01, 8.5], [5.12, 2.46, 5.04], [7.91, 4.18, 7.37], [9.69, 4.17, 0.94], [1.83, 2.05, 6.83], [10.14, 9.6, 2.93], [3.32, 6.01, 5.64], [6.65, 0.29, 7.66]], "N": [[9.2, 0.89, 5.21], [0.23, 2.94, 4.77], [10.36, 8.27, 9.5], [0.77, 4.47, 7.23], [2.14, 3.25, 9.3], [6.31, 0.16, 4.95], [5.82, 8.4, 8.66], [1.11, 5.27, 4.48], [9.53, 5.14, 5.66], [9.36, 9.7, 0.62], [8.42, 9.3, 4.58], [7.67, 7.63, 10.6], [7.47, 6.6, 4.47], [5.99, 8.75, 3.23], [0.01, 9.91, 6.02], [0.62, 5.72, 9.44], [5.62, 6.6, 1.14], [4.62, 0.17, 2.6], [5.56, 5.99, 6.61], [2.18, 1.12, 0.39], [0.68, 7.31, 6.94], [7.23, 10.49, 9.98], [8.03, 1.39, 0.61], [4.25, 0.12, 7.26], [10.28, 3.27, 9.45], [1.68, 7.85, 10.95]], "O": [[3.62, 8.18, 1.82], [1.33, 6.93, 2.36], [10.58, 1.28, 7.48], [5.56, 9.09, 0.37], [3.48, 9.9, 9.77], [2.68, 0.56, 5.22], [1.85, 0.37, 8.51], [9.84, 0.53, 9.88], [4.97, 5.3, 4.07], [0.64, 3.78, 2.09], [6.49, 2.45, 2.53], [6.93, 4.05, 5.18], [4.08, 1.42, 9.52], [2.82, 3.17, 3.53], [8.22, 2.01, 8.33], [10.19, 7.15, 3.97], [2.9, 6.15, 8.03], [8.05, 0.19, 2.92], [2.59, 9.18, 6.69], [6.55, 8.42, 6.13], [10.15, 6.88, 0.49], [1.51, 8.04, 4.6], [9.14, 2.5, 2.97], [9.04, 5.15, 2.81], [7.46, 4.83, 0.31], [4.1, 3.19, 0.18], [1.36, 9.59, 1.9], [7.79, 6.61, 7.79], [8.8, 10.37, 7.33], [5.68, 5.74, 9.7], [3.51, 3.71, 6.34], [5.95, 2.7, 7.28], [11.02, 0.7, 3.23], [4.19, 9.59, 4.83]], "Si": [[1.24, 6.07, 7.87], [9.73, 1.81, 8.85], [6.72, 6.19, 10.93], [6.63, 8.92, 10.07], [3.46, 10.41, 6.01], [2.02, 8.16, 1.52], [9.99, 0.03, 6.5], [0.65, 4.01, 9.04], [0.73, 6.81, 3.85], [6.35, 7.34, 7.4], [9.27, 8.19, 10.84], [5.28, 10.3, 3.82], [0.27, 7.12, 10.34], [10.16, 1.8, 4.07], [7.91, 10.93, 4.55], [9.01, 5.89, 4.2], [2.88, 2.29, 10.52], [5.29, 8.12, 1.76], [1.15, 8.71, 6.12], [8.58, 11.05, 10.88], [3.43, 0.08, 8.73], [7.09, 8.27, 4.54], [11.06, 4.49, 5.66], [1.31, 3.77, 3.53], [7.9, 1.67, 2.23], [6.26, 5.53, 5.07]]}}, "density": {"method": "The volume that VASP's r²SCAN+rVV10 gave after the learned potential's quench.", "known_error": "It was 4% from the measured density (root mean square) in 45 oxide glasses and dense films.", "g_per_cm3": 4.4}, "thermal_conductivity": {"method": "Calculated by the harmonic theory of Allen and Feldman, in r²SCAN+rVV10 without spin, by our plane-wave PAW DFT code. That relaxed the cell's atoms again at its volume, to 0.003 eV/Å, and found its force constants by perturbation theory, at 500 eV and Γ. They were interpolated to 4×4×4 wavevectors, with the long-ranged forces of the Born charges. A mode's diffusivity sums its couplings to the others by the heat flux, and we gave that sum's delta function a Gaussian's standard deviation of 1.4 meV, which is four spacings of the lower half of the modes. The modes have Bose–Einstein statistics, and the structure is frozen at every temperature. Anharmonicity, the long free paths of sound waves, any electrons' heat and a film's interfaces are left out.", "known_error": "It usually reads low, and it failed its check on films. For about 55 bulk oxide glasses at room temperature, it gave a median 0.8 of the measured value, and 0.65 to 1.1 for eight in ten. About a quarter of those were measured as diffusivities, which we multiplied by our own heat capacities. For 19 oxide and nitride films the median was 0.8 too, but that range was 0.5 to 1.6, and it predicted the changes between one laboratory's films no better than assuming none. In–Zn and In–Ga–Zn oxides read 0.45 to 0.75, and no oxide of Hf or Zr could be checked. Other temperatures are nearly unchecked, and the cold values can be much lower still, as Si₃N₄'s was at 100 K.", "at_300_k_w_per_m_k": 0.751, "along_x_y_and_z_at_300_k_w_per_m_k": [0.75, 0.768, 0.733], "by_temperature_w_per_m_k": {"100 K": 0.356, "150 K": 0.503, "200 K": 0.611, "250 K": 0.691, "300 K": 0.751, "400 K": 0.83, "500 K": 0.878, "600 K": 0.908}}, "dielectric_response": {"method": "Perturbation theory in r²SCAN+rVV10 by our DFT code, on a shifted 2×2×2 mesh, with the ions' part from the harmonic modes at Γ. One soft mode can dominate that part in a cell.", "known_error": "These weren't themselves checked against measurements. In 356 oxide cells both constants were a median 2% above those of a method in VASP, whose static constant erred by about 25% against measured oxides. That one was 1.6 to 1.8 times too high for five of nine films with much La or Zr, and only 0.4 to 0.6 of the four highest measured constants, those of Nb₂O₅, SrTa₂O₆, LaLuO₃ and a bismuth borate.", "electronic_dielectric_constant": 3.84, "static_dielectric_constant": 14.9, "mean_born_charges_e": {"La": 4.06, "N": -2.53, "O": -2.17, "Si": 3.19}}, "run_times": ["r²SCAN+rVV10 relaxation, perturbation theory with a field and Allen–Feldman sums in our DFT code (100 atoms): 489 s on 16 vCPUs (AMD EPYC)."]}